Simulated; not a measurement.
{"formula": "Au5Bi2Sb2", "space_group": "C2/m", "property": "orbital make-up of the electronic states", "method": {"name": "r²SCAN+rVV10, with Löwdin's projections of the states", "program": "our DFT code", "known_error": "In our tests on 61 crystals, our DFT code and VASP agreed within 0.05 eV on a centre and 1 point on a share nine times in ten, but another choice of orbitals often changes a share by 10 to 60% of itself, and typically moves a centre by 0.1 eV, or by 0.3 for an early metal's d and 0.7 for a metal's p."}, "notes": ["Our DFT code projects the states on free atoms' orbitals, made orthogonal by Löwdin's method, and our own script averages over energy, so counts and shares are approximate.", "A shell's centre is the mean energy of the middle 80% of its filled states, over all its element's atoms, and its marks are the means around their 10% and 90% points. Its count includes its share of the bonds, so a formally empty shell has one too.", "Energies are from the Fermi level, and states are counted down to −12 eV, or −17 for Bi 6s, Bi 6p, Sb 5s and Sb 5p. A shell may have gaps between its marks, so its centre is a mean and needn't be a level. Weight in a distant band can pull a mark far out, and the centre too.", "Densities of states are of both spins, and are converged to about 5%, except beside narrow peaks and in dips. Those at the Fermi level are averaged over about 0.1 eV, so beside a steep edge they take in its tail.", "The rest of the states lies in shells that aren't named, such as most elements' outer s, or in no orbital, as between the atoms. Most metals' empty p shells aren't projected on, so their neighbours' counts and shares take in part of that weight.", "These states are calculated without spin–orbit coupling, which would split Au 5d, Bi 6p and Sb 5p."], "caution": "The crystal's structure or ground state is in some doubt; see the notes after the results.", "structure": {"cell": {"a": 13.434, "b": 4.267, "c": 8.025, "beta": 108.07}, "sites": [["Au", "2a", 0, 0, 0], ["Au", "4i", 0.1725, 0, 0.7303], ["Au", "4i", 0.3215, 0, 0.5287], ["Bi", "4i", 0.3549, 0, 1.0251], ["Sb", "4i", 0.0556, 0, 0.3571]], "relaxed_in": "r²SCAN+rVV10", "starting_structure": "a calculated one from the Alexandria database"}, "values": {"filled_shells": {"Au 5d": {"electrons_per_atom": 9.7, "centre_eV": -4.73, "lower_mark_eV": -6.1, "upper_mark_eV": -3.2}, "Bi 6s": {"electrons_per_atom": 1.9, "centre_eV": -11.07, "lower_mark_eV": -12.6, "upper_mark_eV": -4.5}, "Bi 6p": {"electrons_per_atom": 3.2, "centre_eV": -3.29, "lower_mark_eV": -6.5, "upper_mark_eV": -0.5}, "Sb 5s": {"electrons_per_atom": 1.8, "centre_eV": -9.51, "lower_mark_eV": -11.5, "upper_mark_eV": -2.6}, "Sb 5p": {"electrons_per_atom": 3.4, "centre_eV": -3.75, "lower_mark_eV": -7.0, "upper_mark_eV": -0.7}}, "states_at_the_fermi_level_per_eV_per_atom": 0.36, "mean_states_per_eV_per_atom_in_ranges_from_the_fermi_level": {"−1.5 to 0 eV": 0.41, "−0.3 to 0 eV": 0.37, "0 to 0.3 eV": 0.4, "0 to 1.5 eV": 0.39}, "shares_at_the_fermi_level_percent": {"Bi 6p": 36, "Sb 5p": 26, "Au 5d": 15, "Sb 5s": 4, "Bi 6s": 1, "the rest": 18}, "states_at_the_fermi_level_per_eV_per_atom_of_its_element": {"Au 5d": 0.097, "Bi 6s": 0.021, "Bi 6p": 0.59, "Sb 5s": 0.064, "Sb 5p": 0.41}}, "ground_state": {"method": "r²SCAN+rVV10", "program": "our DFT code", "energy_above_hull_meV_per_atom": 89, "magnetic_order": "none"}, "notes_on_the_results": {"notes": ["Within 1.5 eV of the Fermi level the density of states, per eV and atom and averaged over about 0.1 eV, is highest (0.48) at −1.00 eV. Within 1.5 eV of the Fermi level it is lowest (0.36) at −0.40 eV.", "The remaining notes are on the crystal's structure and ground state.", "The crystal's relaxation moved far from the starting structure."]}, "run_times": {"this_property": ["Our DFT code, r²SCAN+rVV10 single point with density of states (9 atoms, 405 k-points, 2,304-point k-mesh for the density of states): 43 s on 16 vCPUs (AMD EPYC)."]}}